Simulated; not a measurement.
{"formula": "C12H24INaO6", "space_group": "R-3", "property": "refractive index and optical absorption", "method": {"name": "r²SCAN+rVV10 by independent particles, moved to HSE06's gap, without excitons, local fields, phonons or spin–orbit coupling", "program": "dft", "known_error": "In our tests on 54 crystals with direct gaps over 1.2 eV, it missed the refractive index measured below the gap by 3% on average, while Abbe numbers were about a quarter too high, and absorption near the edge was often only half the measured."}, "notes": ["If p, d or f levels of I form a band edge, spin–orbit coupling mixes them, which can brighten a weak or forbidden transition, though not one that parity forbids.", "The remaining notes are on the crystal's structure and ground state.", "The gap in r²SCAN+rVV10 is typically 20 to 30% too narrow, by our tests.", "With spin–orbit coupling a gap in r²SCAN+rVV10 is usually too narrow, so it needn't be nearer the real one than the gap without."], "caution": "Some of these results are doubtful; see the notes after them.", "structure": {"cell": {"a": 10.627, "c": 12.274}, "sites": [["Na", "3a", 0, 0, 0], ["H", "18f", -0.0008, 0.4863, 0.305], ["H", "18f", 0.0159, 0.8857, 0.2509], ["H", "18f", 0.0315, 0.7316, 0.2143], ["H", "18f", 0.0216, 0.7528, 0.7202], ["C", "18f", 0.0149, 0.5262, 0.3885], ["C", "18f", 0.0411, 0.2225, 0.7852], ["O", "18f", 0.0769, 0.2079, 0.8951], ["I", "3b", 0, 0, 0.5]], "relaxed_in": "r²SCAN+rVV10", "starting_structure": "a measured one from the Crystallography Open Database"}, "values": {"refractive_index_at_long_wavelengths": 1.61, "electronic_permittivity": 2.59, "refractive_index_at_589_nm": 1.63, "refractive_index_at_589_nm_by_polarisation": {"across c": 1.63, "along c": 1.64}, "birefringence_at_long_wavelengths": 0.013, "birefringence_at_589_nm": 0.011, "abbe_number": 44, "onset_of_direct_absorption_at_1_per_μm_eV": 5.82, "onset_above_band_gap_eV": 0.09, "onset_of_direct_absorption_at_10_per_μm_eV": 5.92, "direct_absorption_at_589_nm_per_μm": 0, "efficiency_of_an_ideal_solar_cell_0.5_μm_thick_by_direct_absorption_percent": 0.0}, "ground_state": {"method": "r²SCAN+rVV10", "program": "dft", "energy_above_hull_meV_per_atom": 199, "magnetic_order": "none"}, "notes_on_the_results": {"notes": ["Every transition is moved up by 0.85 eV, which makes the least direct gap 5.77 eV, as in HSE06. The band gap in HSE06 is 5.72 eV, and without phonons nothing is absorbed between the two.", "The transition across r²SCAN+rVV10's least direct gap, at Γ, is weak: its Kane energy 2|p|²/m is 0.53 eV, as a mean over polarisations (0.36 across c and 0.85 along c). That is summed over the 3 transitions within about 0.03 eV of the lowest. The first transition at that point whose mean Kane energy is 1 eV or more lies 0.37 eV higher.", "The polarisations' onsets lie close together: their spread, from where one reaches 1 per μm to where all do, is 0.03 eV.", "Up to 13 eV, the mean ε₂, smoothed, has 7 peaks, of which the lowest in energy and the most prominent are 2.2 at 6.1 eV, 1.5 at 6.7 eV, 2.3 at 7.6 eV and 2.4 at 11.6 eV.", "Spin–orbit coupling, which is left out, narrows the least direct gap by 0.29 eV, and may move the onsets by as much.", "The onsets share the error of HSE06's gap. In our tests on crystals other than halides to which it gave 4 to 6 eV, HSE06 missed 14 measured band gaps by 0.4 eV on average, nearly always too narrow, and 28 edges of absorption by as much, either way.", "The remaining notes are on the crystal's structure and ground state.", "Its volume ends 5% smaller than in the measured structure from which it began."]}, "run_times": {"this_property": ["HSE06 single point with band energies (44 atoms, 3×3×3 k-mesh, bands at 3 k-points): 29 s on 16 vCPUs (AMD EPYC).", "r²SCAN+rVV10 single point with independent-particle optics, 2 runs (44 atoms, 54 k-points): 14 s (1 k-point for the optics, 70 empty bands) and 3.6 min (101 empty bands) on 16 vCPUs (AMD EPYC).", "Together these used 69 vCPU-minutes."]}}